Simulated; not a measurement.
{"formula": "LaCuSnSe3", "space_group": "Cmcm", "property": "electric field gradients and quadrupole couplings", "method": {"name": "r²SCAN+rVV10", "program": "dft", "known_error": "In our tests on 74 crystals, 83 quadrupole couplings of various elements lay typically 10% from the measured ones, and within 25% four times in five, though small ones can be far off."}, "notes": ["The gradients are for atoms at rest. Vzz is the tensor's principal value of largest size. A coupling is the size of eQVzz/h, for the isotope's tabulated quadrupole moment Q (Stone, IAEA, INDC(NDS)-0833, 2021). A site's number counts its element's sites in the structure's order.", "Spin–orbit coupling is left out, which can move the gradients at and beside Sn. In our tests it moved some heavy elements' by next to nothing, and Bi's in Bi₂Se₃ by over half.", "The remaining notes are on the crystal's structure and ground state.", "r²SCAN+rVV10 puts Cu's and Ag's filled d levels too high, so such a compound's gap is typically 0.6 to 1.1 eV too narrow, and can close."], "structure": {"cell": {"a": 4.105, "b": 13.29, "c": 11.143}, "sites": [["La", "4a", 0, 0, 0], ["Cu", "4c", 0, 0.4698, 0.25], ["Sn", "4c", 0, 0.7618, 0.25], ["Se", "4c", 0, 0.0801, 0.25], ["Se", "8f", 0, 0.3519, 0.0815]], "relaxed_in": "r²SCAN+rVV10", "starting_structure": "a calculated one from the Open Quantum Materials Database"}, "values": {"sites": {"La": {"Vzz_1e21_V_per_m2": -3.84, "asymmetry": 0.41, "isotope": "139La", "quadrupole_coupling_size_MHz": 19.1, "highest_NQR_line_MHz": 4.03}, "Cu": {"Vzz_1e21_V_per_m2": 0.69, "asymmetry": 0.66, "Vzz_axis": "along a", "isotope": "63Cu", "quadrupole_coupling_size_MHz": 3.66, "highest_NQR_line_MHz": 1.96}, "Sn": {"Vzz_1e21_V_per_m2": -3.64, "asymmetry": 0.27}, "Se1": {"Vzz_1e21_V_per_m2": -15.2, "asymmetry": 0.45}, "Se2": {"Vzz_1e21_V_per_m2": 4.9, "asymmetry": 0.16}}}, "ground_state": {"method": "r²SCAN+rVV10", "program": "dft", "energy_above_hull_meV_per_atom": 103, "magnetic_order": "none"}, "notes_on_the_results": {"notes": ["By Löwdin's projections, Cu's d orbitals hold 9.78 electrons, and dxy + dx²−y² − (dxz + dyz)/2 − dz² is −0.02, with z along the axis of Vzz. These counts move charge from anions to cations, so they compare only between sites with like neighbours, and to about 0.03 electron. A positive imbalance makes Vzz more positive, but uneven p orbitals, which aren't counted, often outweigh it."]}, "run_times": {"this_property": ["r²SCAN+rVV10 single point with electric field gradients (12 atoms, 144 k-points): 47 s on 4 vCPUs (Intel Xeon).", "r²SCAN+rVV10 single point (12 atoms, 144 k-points): 70 s on 4 vCPUs (Intel Xeon).", "Together these used 7.8 vCPU-minutes."]}}